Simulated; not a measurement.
{"material": "amorphous Ga₂O₃", "defect": "Sn in place of Ga", "method": "These results are calculated by density functional theory, in the hybrid HSE06 unless a key names another functional. The film is modelled by 6 periodic cells, with no surface, which were chosen from 8 for a low energy and a wide gap. First the learned potential PET-MAD-S 1.6 quenched them from the melt at about 50 K/ps, with springs to keep hot anions from pairing. r²SCAN then aged each by keeping whichever of over 100 local disturbances lowered it, and r²SCAN+rVV10 relaxed it to zero stress. Plain r²SCAN then relaxed its atoms once more. Each site is a random Ga atom of a cell. The film only relaxes about the defect, and isn't melted or annealed with it, so an impurity that was there during growth may be bonded otherwise. Our plane-wave PAW DFT code relaxed each charge at fixed volume and spin, first in r²SCAN (500 eV) from distorted starts and from the neighbouring charges' structures, and then in HSE06 (450 eV) from the best of those, at the k-point (¼, ¼, ¼), with Γ too for the band edges. Spin–orbit coupling and zero-point motion are left out. Charged cells have Kumagai and Oba's correction, and vertical levels that of Gake et al., both in our own code, with the film's dielectric constants from perturbation theory in r²SCAN, at Γ in one to three of its cells.", "known_error": "In our tests, mostly on vacancies, H and main-group guests in oxides and nitrides, a site's thermodynamic level in HSE06 moved by 0.05 eV in VASP at the same structures (root mean square), by 0.2 in a cell four times as large, and by 0.2 with 60% more starts, which moved a mean of six sites by 0.1. Most hardly moved, and a few by 1 eV or more. Those starts moved HSE06's vertical levels by 0.4 eV, and formation energies in both HSE06 and r²SCAN by 0.2, apart from two sites in Si₃N₄. Where we compared them, HSE06's gaps of such cells lay from about 1.5 eV under measured ones (SiO₂ and AlN) to about 1 over (Nb₂O₅), so whether a level near an edge is in a real film's gap isn't settled.", "check_against_measurements": "In HSE06, eleven vertical levels in amorphous oxides were 0.9 eV from measured absorption, photoemission and detrapping energies (root mean square), which misses our bar of 0.6, though an absorption also has the attraction that these leave out. The error in a change was 1.2 eV, against 2.1 for predicting none. HSE06's thermodynamic levels in two silicate glasses failed against redox potentials in melts: under 80% of pairs were in order, and changes were worse than predicting none. A melt compensates each charge and these cells don't, and the errors follow the defect's charge, by about 1 eV for each unit.", "definitions": "A level is the Fermi level at which two relaxed charges are equal in energy, whatever barrier lies between them. A vertical level keeps the atoms of its first charge, and has no attraction between electron and hole. Each method's edges are its own highest filled and lowest empty levels of the same cell with nothing added. They can be tail states, and they and the film's own traps can lie on the miscoordinated atoms that a fast quench leaves. U is the level at which a charge gains an electron less that at which it loses one. It is given only at sites where every carrier is on or beside the defect, and the spin on the Sn changes in both steps with no bond between anions made or broken, so its mean needn't be the difference of the mean levels. A carrier counts as spread if under about half of it lies in a sphere of 15 atoms' volume. So small a cell can't hold a shallow, hydrogen-like state. A state with no unpaired electron is spin-restricted. Each method has its own state of each charge, which is the lowest that it found, except that one with a spread carrier has to be 0.7 eV lower to count, and one with a carrier trapped elsewhere 0.5 eV. Charges that weren't tried can be lower, as the film itself can trap further carriers. A bond is any contact within 0.45 Å of the covalent radii's sum that no third atom bridges at over 80°. Formation energies have the Fermi level at the method's own valence edge, and exchange atoms with grey Sn and α-Ga. They leave out what the glass itself gained, where undoing the defect shows a gain. If the Sn held all the change, its formal valence would be the charge plus 3. An atom's spin or share is that in its Voronoi cell.", "charges_tried": ["+1", "0", "−1"], "site": "1 of 6", "place_angstrom": [0.19, 2.93, 9.98], "bonds_of_the_Ga_that_was_there_in_r2scan": "O at 1.82, O at 1.86, O at 1.86, O at 2.00, O at 2.02 Å", "the_host_cells_atoms_by_number_of_bonds_in_r2scan": {"Ga": {"4": 16, "5": 20, "6": 6}, "O": {"2": 1, "3": 50, "4": 12}}, "structure_before_relaxing_made_from_the_r2scan_host": {"lattice_angstrom": [[11.111, 0.098, 0.059], [0.102, 10.433, 0.263], [0.052, 0.265, 10.515]], "positions_angstrom": {"Ga1": [1.2, 8.9, 10.68], "Ga2": [6.72, 6.31, 1.29], "Ga3": [4.69, 10.46, 4.02], "Ga4": [2.4, 1.36, 5.32], "Ga5": [0.75, 6.71, 3.29], "Ga6": [3.93, 7.1, 3.35], "Ga7": [7.64, 6.76, 4.57], "Ga8": [7.87, 10.58, 6.47], "Ga9": [4.87, 10.24, 7.3], "Ga10": [8.64, 5.41, 9.49], "Ga11": [9.61, 8.95, 4.11], "Ga12": [8.02, 1.93, 9.23], "Ga13": [0.39, 2.63, 6.72], "Ga14": [7.77, 4.08, 3.4], "Ga15": [0.97, 6.97, 7.98], "Ga16": [3.79, 9.96, 0.9], "Ga17": [10.51, 0.43, 1.22], "Ga18": [8.23, 3.24, 6.55], "Ga19": [3.12, 8.26, 6.11], "Ga20": [4.16, 3.68, 3.56], "Ga21": [2.59, 4.76, 1.36], "Ga22": [6.22, 7.37, 7.66], "Ga23": [4.3, 7.14, -0.04], "Ga24": [2.93, 4.66, 9.01], "Ga25": [0.08, 9.61, 6.34], "Ga26": [8.02, 1.29, 3.11], "Ga27": [6.53, 9.09, 2.54], "Ga28": [5.93, 2.19, 5.08], "Ga29": [11.17, 5.56, 0.23], "Ga30": [2.01, 1.66, 2.13], "Ga31": [10.14, 5.52, 5.84], "Ga32": [9.03, 7.78, 7.33], "Ga33": [10.0, 10.26, 9.36], "Ga34": [2.04, 0.91, 8.44], "Ga35": [4.84, 1.81, 9.4], "Ga36": [6.63, 9.51, 9.96], "Ga37": [2.34, 5.07, 5.67], "Ga38": [6.11, 4.3, 9.17], "Ga39": [1.76, 9.59, 3.54], "Ga40": [5.45, 4.99, 6.27], "Ga41": [9.3, 7.79, 1.32], "O42": [0.67, 5.65, 4.84], "O43": [8.42, 4.74, 5.06], "O44": [9.87, 1.63, 9.94], "O45": [1.35, 1.06, 3.73], "O46": [4.57, 8.45, 7.22], "O47": [9.44, 6.3, 0.33], "O48": [6.98, 5.29, 10.53], "O49": [6.32, 3.35, 6.48], "O50": [10.19, 9.11, 7.94], "O51": [9.38, 10.47, 2.79], "O52": [3.31, 0.21, 2.27], "O53": [7.96, 6.62, 8.27], "O54": [5.05, 6.97, 1.65], "O55": [0.92, 10.22, 9.39], "O56": [5.86, 0.36, 5.68], "O57": [6.41, 2.52, 10.02], "O58": [6.35, 0.44, 2.95], "O59": [6.27, 6.57, 5.77], "O60": [1.62, 4.32, 10.32], "O61": [8.36, 1.51, 7.41], "O62": [7.78, 8.47, 3.81], "O63": [10.22, 7.58, 2.89], "O64": [8.16, 10.44, 9.82], "O65": [10.25, 4.5, 9.85], "O66": [0.38, 8.89, 4.62], "O67": [3.64, 5.74, 10.38], "O68": [8.52, 2.85, 2.34], "O69": [0.92, 5.52, 1.83], "O70": [4.03, 4.3, 5.38], "O71": [4.33, 3.49, 8.84], "O72": [3.28, 6.74, 5.17], "O73": [3.1, 8.75, 10.64], "O74": [2.18, 5.53, 7.55], "O75": [7.44, 8.9, 7.27], "O76": [5.54, 0.32, 8.58], "O77": [3.28, 0.93, 7.07], "O78": [2.23, 7.81, 2.95], "O79": [1.09, 9.78, 1.73], "O80": [7.93, 3.86, 8.5], "O81": [5.6, 9.77, 0.94], "O82": [10.49, 6.39, 7.51], "O83": [9.42, 10.05, 5.62], "O84": [0.97, 7.19, 9.83], "O85": [3.13, 3.08, 2.04], "O86": [3.21, 1.14, 9.99], "O87": [0.48, 1.89, 1.13], "O88": [9.24, 7.21, 5.5], "O89": [3.11, 9.82, 5.07], "O90": [5.81, 7.92, 9.49], "O91": [5.99, 3.47, 3.66], "O92": [4.11, 1.82, 4.41], "O93": [7.49, 8.07, 1.14], "O94": [7.46, 5.83, 2.9], "O95": [3.5, 5.32, 2.93], "O96": [1.15, 2.55, 8.43], "O97": [0.75, 0.82, 6.42], "O98": [10.28, 9.09, 0.47], "O99": [5.37, 5.64, 8.01], "O100": [1.76, 3.19, 5.65], "O101": [7.83, 1.84, 4.92], "O102": [1.56, 8.43, 7.06], "O103": [5.03, 8.63, 3.61], "O104": [10.06, 3.75, 6.6], "Sn105": [0.19, 2.93, 9.98]}}, "gap_in_hse06_ev": 3.86, "gap_in_r2scan_ev": 2.68, "levels": [{"charges": "+1/0", "above_valence_edge_in_hse06_ev": null, "below_conduction_edge_in_hse06_ev": null, "notes_on_hse06": ["Here there is no value, as a carrier is spread over the cell at charge 0."]}, {"charges": "0/−1", "above_valence_edge_in_hse06_ev": null, "below_conduction_edge_in_hse06_ev": null, "notes_on_hse06": ["Here there is no value, as a carrier is spread over the cell at charge 0."]}, {"charges": "+1/−1", "above_valence_edge_in_hse06_ev": 3.89, "below_conduction_edge_in_hse06_ev": -0.03, "above_valence_edge_in_r2scan_ev": 2.99, "notes_on_hse06": ["Here it lies above the conduction edge, so charge −1 is at best metastable."]}], "vertical_levels": [{"from_charge": "−1", "to_charge": "0", "above_valence_edge_in_hse06_ev": 1.97, "below_conduction_edge_in_hse06_ev": 1.89}], "states_in_hse06": [{"charge": "+1", "unpaired_electrons": 0, "lowest_of_the_charges_tried_at_fermi_levels": "throughout the gap", "formation_energy_in_r2scan_ev": -0.26, "correction_included_in_hse06_ev": 0.28, "bonds_of_the_added_Sn": "O at 1.93, O at 1.96, O at 1.97, O at 2.03, O at 2.04 Å", "unpaired_electrons_tried_in_either_method": [0], "starts": {"HSE06": 1, "r²SCAN": 6}, "largest_force_ev_per_angstrom": 0.039}, {"charge": "0", "unpaired_electrons": 1, "carriers": "some spread over the cell", "bonds_of_the_added_Sn": "O at 1.94, O at 1.98, O at 1.98, O at 2.04, O at 2.06 Å", "atoms_with_most_spin": [{"atom": "Sn105", "spin": 0.06}], "unpaired_electrons_tried_in_either_method": [1], "starts": {"HSE06": 3, "r²SCAN": 11}, "largest_force_ev_per_angstrom": 0.02}, {"charge": "−1", "unpaired_electrons": 0, "carriers": "on or beside the defect", "formation_energy_in_r2scan_ev": 5.71, "correction_included_in_hse06_ev": 0.02, "bonds_of_the_added_Sn": "O at 1.98, O at 2.10, O at 2.17, O at 2.19, O at 2.50, Ga at 2.80 Å", "unpaired_electrons_tried_in_either_method": [0, 2], "starts": {"HSE06": 1, "r²SCAN": 18}, "largest_force_ev_per_angstrom": 0.037, "relaxed_positions_of_atoms_that_moved_over_0.15_angstrom": {"Ga12": [7.93, 1.78, 9.31], "Ga13": [0.48, 2.76, 6.9], "Ga24": [2.83, 4.42, 8.9], "O43": [8.45, 4.87, 4.97], "O44": [9.62, 1.47, 10.19], "O47": [9.44, 6.47, 0.23], "O60": [1.48, 4.38, 10.25], "O64": [8.11, 10.26, 9.73], "O65": [10.01, 4.5, 10.24], "O71": [4.45, 3.48, 8.94], "O77": [3.29, 0.78, 6.98], "O96": [2.0, 2.82, 8.14], "O100": [1.67, 3.24, 5.53], "Sn105": [0.01, 2.85, 9.66]}}]}